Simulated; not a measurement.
{"material": "amorphous SiO₂/largely crystalline HfO₂ with an oxide layer of 50% Ce and 50% Sc", "family": "dipole layers between amorphous silica and largely crystalline hafnia", "design": {"dopant": "Sc", "codopant": "Ce", "share": 50}, "added_cations_1e14_per_cm2": {"Ce": 3.63, "Sc": 3.63}, "method": "Learned potentials made this structure. NEP89 quenched the two films, and PET-MAD relaxed them, and then, with every mass set to 25 u, melted the middle of the stack at 5000 K, held it at 3200 K for 4.5 ps, cooled it to 1400 K in 9 ps and then to 100 K, and relaxed it. r²SCAN at 500 eV (PAW, Γ point, dipole correction) then relaxed it for up to 12 steps, towards 0.12 eV/Å. Atoms tagged 0 stayed where the potentials put them, and those tagged 2 moved as one body. The undoped stacks' and crystalline oxides' values were calculated beforehand in the DFT code, with the same PAW files. A threshold shift is the vacuum step of a blank, which is the same stack with a layer of HfO₂, less this stack's.", "check_against_measurements": "This method missed its check: for six elements, differences between mean shifts were 0.32 V off, where 0.25 was allowed and predicting no change gives 0.44. That supports a large change's direction, and not its size. The other quantities are unchecked. No measured shift was compared for Ce. Measured with Sc alone, in other stacks: −0.05 V for a whole film of its oxide, with fixed charge taken out (Adachi et al., ECS Transactions 11(4), 157, 2007).", "limits": "There is no silicon channel, gate metal or fixed charge, and the layer was put at the interface by hand. The potentials have no explicit long-range electrostatics. PET-MAD's energies favour large dipoles more than r²SCAN's do, so it probably exaggerates differences between layers. The slab's free faces can set its gap. The melt's height is fixed by an assumed volume for each oxide, which the added thickness mostly repeats.", "note": "This is one small glass. Its step scatters from glass to glass by 0.6 to 1.2 V, depending on the layer, so only the mean of many is a prediction. A state's shares are as the DFT code divides it among the atoms, and another division would give other shares.", "zero_of_the_shifts": "The blank only adds HfO₂ to HfO₂, which should shift nothing, yet its vacuum step lies 0.26 ± 0.05 V from that of the stack with no layer, for an unknown cause. So the zero of these shifts is unsure by about that much, and those from the blank were mostly more negative than the measured ones.", "threshold_shift_of_all_cells_V": {"mean": -0.417, "standard_error": 0.062, "cells": 126, "mean_from_the_stack_with_no_layer": -0.152}, "r2SCAN": {"vacuum_step_hafnia_less_silica_eV": -1.331, "slab_gap_eV": 1.502, "highest_filled_state_shares": {"Si": 0.0, "O": 0.95, "Hf": 0.04, "Ce": 0.0, "Sc": 0.0}, "lowest_empty_state_shares": {"Si": 0.0, "O": 0.03, "Hf": 0.0, "Ce": 0.96, "Sc": 0.0}, "threshold_shift_V": -0.149, "largest_force_left_eV_per_angstrom": 0.081, "dopants": {"Ce": {"effective_coordination_number": 4.38, "oxygen_bond_angstrom": 2.208, "share_of_its_oxygens_on_Si": 0.4, "share_of_its_oxygens_on_Hf": 0.45}, "Sc": {"effective_coordination_number": 4.72, "oxygen_bond_angstrom": 2.05, "share_of_its_oxygens_on_Si": 0.37, "share_of_its_oxygens_on_Hf": 0.53}}, "Si_O_Si_bridges": 43, "oxygens_on_one_Si": 10, "O_O_bonds": 0}, "structure_from_the_learned_potentials": {"cell_angstrom": [10.5, 10.5, 29.0], "elements": "Si O Si O O O O O O Si O O Si O O O Si O O O Si O O O Si O O O O O Si O Si Si Si Si Si Si O O O O O Si Si O O O Si O O Si O Si Si O O Si O Si O O O O Si O O O O O Si O O Hf O O O O O O O O Hf Hf O Hf O O Hf O O O O O O O O O Hf Hf Hf Hf Hf Hf Hf O Hf O O O O O Hf Hf Hf Hf O O O Hf O O O Hf O O O Hf O O O O O Hf Hf O O O O Hf O Hf O O O Ce Ce Sc O O O O Sc Ce O Sc O Sc O O O O O O O Ce", "tags": "0010100110000100011111110000010100001110001101101101011001100100011011102112212211121121212121122212121112211112112122112222112222121221121212211111111111111111111111", "positions_angstrom": [[4.132, 8.754, 5.851], [2.688, 8.373, 5.149], [8.783, 0.594, 12.596], [7.721, 10.191, 6.212], [7.886, 1.966, 12.683], [3.812, 10.216, 6.459], [1.936, 1.716, 5.969], [3.784, 2.773, 10.124], [4.941, 8.577, 11.588], [5.612, 3.394, 6.563], [0.353, 2.418, 8.059], [10.269, 0.332, 6.565], [8.254, 7.881, 8.386], [9.558, 2.762, 10.239], [8.756, 3.938, 7.821], [3.432, 5.638, 8.269], [9.342, 2.672, 8.652], [10.273, 1.136, 12.265], [2.204, 8.733, 11.678], [6.22, 2.218, 10.636], [3.57, 8.979, 10.838], [5.639, 6.181, 12.656], [0.199, 0.04, 18.122], [1.49, 6.213, 9.88], [0.407, 1.832, 6.521], [3.043, 1.366, 8.238], [9.001, 9.326, 8.369], [4.945, 4.82, 6.139], [0.233, 7.231, 5.47], [8.337, 10.103, 11.362], [9.237, 6.753, 5.909], [3.493, 7.985, 9.572], [8.638, 3.799, 6.194], [2.546, 6.866, 8.894], [3.883, 5.871, 6.714], [1.753, 7.31, 5.996], [0.972, 8.056, 12.473], [6.296, 2.09, 12.295], [3.628, 0.044, 10.418], [9.83, 2.774, 5.693], [2.514, 5.866, 5.819], [5.71, 3.415, 8.167], [5.349, 4.697, 10.543], [2.094, 8.784, 15.125], [7.04, 8.724, 5.993], [8.156, 3.307, 18.153], [0.964, 8.792, 13.925], [8.46, 1.379, 8.174], [5.308, 3.268, 9.764], [0.77, 3.588, 12.041], [4.424, 7.41, 6.739], [8.49, 8.476, 11.354], [5.634, 8.903, 5.189], [5.051, 4.79, 12.163], [0.277, 2.284, 11.256], [9.16, 6.843, 7.532], [8.917, 5.226, 5.481], [2.965, 1.396, 9.831], [8.108, 7.651, 9.977], [3.354, 1.25, 6.67], [6.888, 8.104, 7.514], [10.034, 8.168, 11.754], [7.098, 3.296, 5.897], [4.581, 2.198, 6.158], [8.854, 0.055, 7.324], [10.051, 1.755, 15.796], [5.557, 0.889, 13.064], [1.863, 7.658, 7.616], [7.434, 7.949, 12.444], [3.458, 4.754, 12.494], [5.841, 7.782, 12.679], [8.114, 7.74, 5.246], [9.14, 1.559, 23.797], [6.815, 1.56, 18.357], [5.922, 8.674, 16.436], [6.331, 1.557, 23.847], [9.141, 5.062, 23.794], [2.05, 4.512, 16.442], [1.401, 3.308, 22.035], [3.897, 8.558, 23.798], [5.282, 8.51, 19.722], [8.012, 5.055, 20.108], [4.078, 6.807, 19.651], [10.436, 10.306, 23.424], [0.074, 1.543, 20.124], [4.264, 3.324, 19.798], [3.892, 1.564, 23.793], [5.381, 6.583, 17.882], [7.769, 1.559, 22.324], [2.808, 1.568, 20.251], [3.932, 6.807, 21.838], [5.355, 1.641, 19.919], [9.147, 8.56, 23.797], [2.854, 7.325, 15.193], [5.551, 10.481, 18.133], [3.888, 5.062, 23.798], [6.33, 5.057, 23.848], [3.926, 3.315, 21.838], [9.119, 6.371, 16.373], [5.186, 6.808, 23.424], [6.649, 8.628, 18.257], [2.52, 5.06, 22.322], [9.465, 3.3, 19.742], [9.396, 6.815, 19.727], [6.777, 5.078, 18.413], [6.652, 3.309, 22.034], [10.438, 6.808, 23.419], [5.818, 3.548, 12.876], [8.098, 10.199, 18.092], [8.042, 1.514, 20.071], [0.374, 3.246, 18.236], [9.178, 3.307, 21.84], [1.505, 5.012, 18.469], [1.494, 1.555, 18.683], [7.768, 5.059, 22.323], [4.183, 10.34, 19.705], [9.18, 10.307, 21.84], [1.082, 5.059, 23.845], [2.834, 8.59, 20.183], [9.388, 10.257, 19.718], [1.081, 1.557, 23.851], [6.338, 8.56, 23.849], [6.655, 10.308, 22.032], [5.181, 3.309, 23.422], [5.57, 3.382, 17.983], [10.482, 6.362, 17.852], [6.656, 6.81, 22.037], [5.188, 10.307, 23.422], [1.405, 10.309, 22.035], [3.931, 10.305, 21.841], [2.608, 6.818, 18.26], [9.181, 6.81, 21.837], [1.494, 1.6, 10.426], [2.524, 8.56, 22.324], [2.517, 1.559, 22.324], [0.047, 8.483, 19.693], [2.776, 5.025, 20.143], [1.407, 6.81, 22.03], [8.044, 8.574, 20.182], [10.432, 3.307, 23.424], [8.864, 8.194, 15.784], [7.773, 8.559, 22.325], [1.088, 8.557, 23.847], [2.776, 10.428, 18.28], [2.941, 3.176, 18.272], [5.233, 0.129, 15.135], [8.601, 3.152, 15.7], [1.608, 8.711, 18.415], [0.063, 5.079, 19.994], [7.503, 5.115, 16.363], [4.308, 5.125, 15.299], [4.287, 1.861, 15.681], [4.876, 7.062, 15.736], [2.091, 5.279, 14.61], [7.984, 6.893, 18.198], [1.838, 5.06, 11.377], [5.388, 8.248, 14.132], [4.08, 3.549, 16.534], [3.213, 9.908, 14.993], [1.136, 8.89, 16.414], [10.02, 4.997, 15.244], [5.32, 5.083, 19.916], [1.278, 6.47, 12.749], [7.21, 1.559, 16.261], [8.723, 10.37, 14.02], [9.566, 10.137, 15.993]]}, "structure_after_r2SCAN": {"cell_angstrom": [10.5, 10.5, 29.0], "elements": "Si O Si O O O O O O Si O O Si O O O Si O O O Si O O O Si O O O O O Si O Si Si Si Si Si Si O O O O O Si Si O O O Si O O Si O Si Si O O Si O Si O O O O Si O O O O O Si O O Hf O O O O O O O O Hf Hf O Hf O O Hf O O O O O O O O O Hf Hf Hf Hf Hf Hf Hf O Hf O O O O O Hf Hf Hf Hf O O O Hf O O O Hf O O O Hf O O O O O Hf Hf O O O O Hf O Hf O O O Ce Ce Sc O O O O Sc Ce O Sc O Sc O O O O O O O Ce", "tags": "0010100110000100011111110000010100001110001101101101011001100100011011102112212211121121212121122212121112211112112122112222112222121221121212211111111111111111111111", "positions_angstrom": [[4.132, 8.754, 5.851], [2.688, 8.373, 5.149], [8.766, 0.63, 12.592], [7.721, 10.191, 6.212], [7.883, 2.012, 12.628], [3.812, 10.216, 6.459], [1.936, 1.716, 5.969], [3.78, 2.766, 10.13], [4.936, 8.575, 11.591], [5.612, 3.394, 6.563], [0.353, 2.418, 8.059], [10.269, 0.332, 6.565], [8.254, 7.881, 8.386], [9.557, 2.756, 10.24], [8.756, 3.938, 7.821], [3.432, 5.638, 8.269], [9.342, 2.672, 8.652], [10.27, 1.144, 12.28], [2.208, 8.716, 11.657], [6.226, 2.236, 10.601], [3.575, 8.974, 10.825], [5.671, 6.183, 12.637], [0.226, 0.114, 18.131], [1.48, 6.231, 9.881], [0.407, 1.832, 6.521], [3.043, 1.366, 8.238], [9.001, 9.326, 8.369], [4.945, 4.82, 6.139], [0.233, 7.231, 5.47], [8.334, 10.13, 11.359], [9.237, 6.753, 5.909], [3.509, 7.975, 9.564], [8.638, 3.799, 6.194], [2.546, 6.866, 8.894], [3.883, 5.871, 6.714], [1.753, 7.31, 5.996], [0.972, 8.076, 12.47], [6.296, 2.114, 12.249], [3.625, 0.039, 10.414], [9.83, 2.774, 5.693], [2.514, 5.866, 5.819], [5.71, 3.415, 8.167], [5.322, 4.713, 10.519], [2.098, 8.847, 15.121], [7.04, 8.724, 5.993], [8.192, 3.387, 18.152], [0.987, 8.836, 13.908], [8.46, 1.379, 8.174], [5.293, 3.279, 9.749], [0.778, 3.585, 12.027], [4.424, 7.41, 6.739], [8.491, 8.503, 11.347], [5.634, 8.903, 5.189], [5.037, 4.814, 12.136], [0.277, 2.277, 11.251], [9.16, 6.843, 7.532], [8.917, 5.226, 5.481], [2.96, 1.392, 9.829], [8.113, 7.662, 9.982], [3.354, 1.25, 6.67], [6.888, 8.104, 7.514], [10.035, 8.197, 11.755], [7.098, 3.296, 5.897], [4.581, 2.198, 6.158], [8.854, 0.055, 7.324], [10.074, 1.83, 15.789], [5.578, 0.893, 13.01], [1.863, 7.658, 7.616], [7.436, 7.985, 12.444], [3.445, 4.829, 12.481], [5.848, 7.786, 12.673], [8.114, 7.74, 5.246], [9.172, 1.63, 23.796], [6.842, 1.632, 18.37], [5.926, 8.769, 16.439], [6.363, 1.627, 23.846], [9.173, 5.132, 23.793], [2.075, 4.555, 16.434], [1.433, 3.378, 22.034], [3.928, 8.628, 23.797], [5.305, 8.57, 19.726], [8.048, 5.126, 20.107], [4.1, 6.88, 19.65], [10.467, 10.376, 23.422], [0.11, 1.616, 20.134], [4.288, 3.396, 19.797], [3.923, 1.634, 23.792], [5.411, 6.659, 17.88], [7.8, 1.629, 22.323], [2.841, 1.643, 20.247], [3.964, 6.878, 21.837], [5.389, 1.728, 19.921], [9.179, 8.63, 23.796], [2.849, 7.381, 15.211], [5.605, 10.542, 18.177], [3.92, 5.132, 23.797], [6.362, 5.128, 23.847], [3.958, 3.385, 21.837], [9.136, 6.458, 16.387], [5.217, 6.879, 23.422], [6.673, 8.698, 18.266], [2.552, 5.13, 22.321], [9.502, 3.375, 19.748], [9.427, 6.886, 19.733], [6.802, 5.149, 18.428], [6.683, 3.379, 22.033], [10.47, 6.879, 23.418], [5.769, 3.548, 12.842], [8.14, 10.249, 18.079], [8.075, 1.581, 20.06], [0.41, 3.322, 18.25], [9.209, 3.378, 21.839], [1.528, 5.09, 18.471], [1.52, 1.623, 18.69], [7.8, 5.129, 22.322], [4.209, 10.411, 19.71], [9.212, 10.377, 21.838], [1.113, 5.129, 23.844], [2.857, 8.659, 20.171], [9.419, 10.325, 19.718], [1.113, 1.628, 23.85], [6.369, 8.63, 23.848], [6.686, 10.378, 22.03], [5.212, 3.379, 23.42], [5.609, 3.454, 17.973], [10.512, 6.437, 17.852], [6.688, 6.88, 22.036], [5.22, 10.377, 23.421], [1.436, 10.379, 22.034], [3.963, 10.376, 21.84], [2.64, 6.888, 18.243], [9.213, 6.88, 21.836], [1.485, 1.583, 10.42], [2.555, 8.63, 22.323], [2.549, 1.629, 22.323], [0.074, 8.551, 19.694], [2.804, 5.09, 20.13], [1.439, 6.881, 22.028], [8.067, 8.648, 20.175], [10.463, 3.378, 23.423], [8.882, 8.257, 15.769], [7.804, 8.629, 22.324], [1.12, 8.627, 23.846], [2.812, 10.497, 18.28], [2.977, 3.228, 18.258], [5.285, 0.155, 15.08], [8.62, 3.248, 15.72], [1.629, 8.784, 18.412], [0.102, 5.158, 20.0], [7.521, 5.196, 16.362], [4.313, 5.2, 15.296], [4.392, 1.933, 15.656], [4.889, 7.135, 15.775], [2.156, 5.343, 14.611], [8.012, 6.962, 18.201], [1.799, 5.085, 11.377], [5.397, 8.247, 14.132], [4.111, 3.591, 16.534], [3.244, 9.947, 14.999], [1.137, 8.985, 16.403], [10.038, 5.07, 15.27], [5.351, 5.157, 19.914], [1.256, 6.487, 12.766], [7.283, 1.608, 16.274], [8.654, 10.446, 14.034], [9.544, 10.234, 16.013]]}, "run_times": ["melt and quench of 2 cells with the learned potential PET-MAD, 64 runs (166 atoms): 2,159 to 4,455 s each on 4 vCPUs (AMD EPYC, Intel Xeon).", "r²SCAN relaxation, 127 runs (166 atoms): 387 to 5,953 s each on 16 vCPUs (AMD EPYC, Intel Xeon).", "HSE06 single point, 4 runs (166 atoms): 468 to 1,099 s each on 16 vCPUs (AMD EPYC, Intel Xeon)."]}